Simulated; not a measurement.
{"series": "Ions by the loss of Br from NHₙBr, in the gas", "what_changes": "the number of H ligands, n", "about": "These values are gathered from the members' own records, and the series may have further members that aren't given here. A pair of members is compared in the methods that have both. The methods disagree on it if two put it in opposite orders, each by more than any stated margin, and it's otherwise too close to tell if one is within that margin. Signs are counted likewise. A percentage is null where the mean size is within the margin. Agreement between methods doesn't show that they're right.", "quantities": [{"quantity": "the threshold at 0 K of dissociative attachment, with the electron on what is lost, in eV", "methods_and_checks": ["A threshold is the least energy that an electron has to bring for the parts at rest, with no barrier or resonance calculated, and a negative one means that the step gives out energy. Single points in PySCF, in a triple-zeta basis with diffuse functions (quadruple zeta for CCSD(T)), on ωB97X-D3(BJ) structures, with a shared spin–orbit shift and, unless the value is vertical, zero-point energy. A member may never have been made. Each ion has the lowest form that any start reached. Other isomers weren't searched for, and may lie lower. Thresholds of attachment aren't checked against measurements."], "members": [{"member": "e⁻ + NBr → N + Br⁻", "ωB97M-V": -1.12, "PBE0-D3(BJ)": -0.9, "r²SCAN-D4": -0.91, "B2GP-PLYP-D3(BJ)": -1.2, "CCSD(T)": -1.24}, {"member": "e⁻ + NHBr → NH + Br⁻", "ωB97M-V": -1.14, "PBE0-D3(BJ)": -1.02, "r²SCAN-D4": -1.03, "B2GP-PLYP-D3(BJ)": -1.2, "CCSD(T)": -1.17}, {"member": "e⁻ + NH2Br → NH2 + Br⁻", "ωB97M-V": -1.13, "PBE0-D3(BJ)": -1.13, "r²SCAN-D4": -1.27, "B2GP-PLYP-D3(BJ)": -1.2, "CCSD(T)": -1.15}], "agreement": {"margin": 0.05, "all methods": {"on_each_member's_sign": {"agree": 3, "disagree": 0}, "on_each_pair's_order": {"agree": 0, "disagree": 2, "too_close_to_tell": 1}}, "PBE0-D3(BJ) against ωB97M-V": {"on_each_member's_sign": {"agree": 3, "disagree": 0}, "on_each_pair's_order": {"agree": 0, "disagree": 0, "too_close_to_tell": 3}, "mean_difference": 0.113, "mean_absolute_difference_as_percent_of_the_mean_size": 10.0, "mean_absolute_difference_in_changes_between_members_as_percent_of_their_mean_size": null}, "r²SCAN-D4 against ωB97M-V": {"on_each_member's_sign": {"agree": 3, "disagree": 0}, "on_each_pair's_order": {"agree": 0, "disagree": 0, "too_close_to_tell": 3}, "mean_difference": 0.06, "mean_absolute_difference_as_percent_of_the_mean_size": 13.6, "mean_absolute_difference_in_changes_between_members_as_percent_of_their_mean_size": null}, "B2GP-PLYP-D3(BJ) against ωB97M-V": {"on_each_member's_sign": {"agree": 3, "disagree": 0}, "on_each_pair's_order": {"agree": 0, "disagree": 0, "too_close_to_tell": 3}, "mean_difference": -0.07, "mean_absolute_difference_as_percent_of_the_mean_size": 6.2, "mean_absolute_difference_in_changes_between_members_as_percent_of_their_mean_size": null}, "CCSD(T) against ωB97M-V": {"on_each_member's_sign": {"agree": 3, "disagree": 0}, "on_each_pair's_order": {"agree": 0, "disagree": 0, "too_close_to_tell": 3}, "mean_difference": -0.0567, "mean_absolute_difference_as_percent_of_the_mean_size": 5.0, "mean_absolute_difference_in_changes_between_members_as_percent_of_their_mean_size": null}}}, {"quantity": "the threshold at 0 K of dissociative ionisation, in eV", "methods_and_checks": ["A threshold is the least energy that an electron has to bring for the parts at rest, with no barrier or resonance calculated, and a negative one means that the step gives out energy. Single points in PySCF, in a triple-zeta basis with diffuse functions (quadruple zeta for CCSD(T)), on ωB97X-D3(BJ) structures, with a shared spin–orbit shift and, unless the value is vertical, zero-point energy. A member may never have been made. Each ion has the lowest form that any start reached. Other isomers weren't searched for, and may lie lower. The check that follows covers only the members that are marked as within it. On 16 measured thresholds of dissociative ionisation (of halomethanes, three hydrides and three carbonyls), ωB97M-V is off by a mean of 0.25 eV (2.1%), which passes the limit of 3% that was set beforehand, as do its trends."], "members": [{"member": "e⁻ + NBr → N⁺ + Br + 2 e⁻", "ωB97M-V": 16.64, "PBE0-D3(BJ)": 17.06, "r²SCAN-D4": 17.22, "B2GP-PLYP-D3(BJ)": 16.54, "CCSD(T)": 16.52}, {"member": "e⁻ + NHBr → NH⁺ + Br + 2 e⁻", "note": "The methods disagree on the spin of NH⁺: the quartet is lower in PBE0-D3(BJ) and r²SCAN-D4, by up to 0.21 eV. The relaxed NH⁺ is taken as the doublet in every method. In the reference determinant of CCSD(T), NH⁺ is a mixture of spins (⟨S²⟩ is 1.07, against 0.75 for a pure doublet), which makes CCSD(T) less sure.", "ωB97M-V": 15.53, "PBE0-D3(BJ)": 15.94, "r²SCAN-D4": 15.93, "B2GP-PLYP-D3(BJ)": 15.55, "CCSD(T)": 15.58}, {"member": "e⁻ + NH2Br → NH2⁺ + Br + 2 e⁻", "ωB97M-V": 13.21, "PBE0-D3(BJ)": 13.23, "r²SCAN-D4": 13.14, "B2GP-PLYP-D3(BJ)": 13.11, "CCSD(T)": 13.23}], "agreement": {"margin": 0.05, "all methods": {"on_each_member's_sign": {"agree": 3, "disagree": 0}, "on_each_pair's_order": {"agree": 3, "disagree": 0}}, "PBE0-D3(BJ) against ωB97M-V": {"on_each_member's_sign": {"agree": 3, "disagree": 0}, "on_each_pair's_order": {"agree": 3, "disagree": 0}, "mean_difference": 0.283, "mean_absolute_difference_as_percent_of_the_mean_size": 1.9, "mean_absolute_difference_in_changes_between_members_as_percent_of_their_mean_size": 11.7}, "r²SCAN-D4 against ωB97M-V": {"on_each_member's_sign": {"agree": 3, "disagree": 0}, "on_each_pair's_order": {"agree": 3, "disagree": 0}, "mean_difference": 0.303, "mean_absolute_difference_as_percent_of_the_mean_size": 2.3, "mean_absolute_difference_in_changes_between_members_as_percent_of_their_mean_size": 19.0}, "B2GP-PLYP-D3(BJ) against ωB97M-V": {"on_each_member's_sign": {"agree": 3, "disagree": 0}, "on_each_pair's_order": {"agree": 3, "disagree": 0}, "mean_difference": -0.06, "mean_absolute_difference_as_percent_of_the_mean_size": 0.5, "mean_absolute_difference_in_changes_between_members_as_percent_of_their_mean_size": 3.5}, "CCSD(T) against ωB97M-V": {"on_each_member's_sign": {"agree": 3, "disagree": 0}, "on_each_pair's_order": {"agree": 3, "disagree": 0}, "mean_difference": -0.0167, "mean_absolute_difference_as_percent_of_the_mean_size": 0.4, "mean_absolute_difference_in_changes_between_members_as_percent_of_their_mean_size": 5.0}}}, {"quantity": "the threshold at 0 K of dissociative attachment, with the electron on what remains, in eV", "methods_and_checks": ["A threshold is the least energy that an electron has to bring for the parts at rest, with no barrier or resonance calculated, and a negative one means that the step gives out energy. Single points in PySCF, in a triple-zeta basis with diffuse functions (quadruple zeta for CCSD(T)), on ωB97X-D3(BJ) structures, with a shared spin–orbit shift and, unless the value is vertical, zero-point energy. A member may never have been made. Each ion has the lowest form that any start reached. Other isomers weren't searched for, and may lie lower. Thresholds of attachment aren't checked against measurements."], "members": [{"member": "e⁻ + NHBr → NH⁻ + Br", "ωB97M-V": 1.78, "PBE0-D3(BJ)": 2.01, "r²SCAN-D4": 1.99, "B2GP-PLYP-D3(BJ)": 1.79, "CCSD(T)": 1.78}, {"member": "e⁻ + NH2Br → NH2⁻ + Br", "ωB97M-V": 1.43, "PBE0-D3(BJ)": 1.59, "r²SCAN-D4": 1.52, "B2GP-PLYP-D3(BJ)": 1.39, "CCSD(T)": 1.39}], "agreement": {"margin": 0.05, "all methods": {"on_each_member's_sign": {"agree": 2, "disagree": 0}, "on_each_pair's_order": {"agree": 1, "disagree": 0}}, "PBE0-D3(BJ) against ωB97M-V": {"on_each_member's_sign": {"agree": 2, "disagree": 0}, "on_each_pair's_order": {"agree": 1, "disagree": 0}, "mean_difference": 0.195, "mean_absolute_difference_as_percent_of_the_mean_size": 12.1, "mean_absolute_difference_in_changes_between_members_as_percent_of_their_mean_size": 20.0}, "r²SCAN-D4 against ωB97M-V": {"on_each_member's_sign": {"agree": 2, "disagree": 0}, "on_each_pair's_order": {"agree": 1, "disagree": 0}, "mean_difference": 0.15, "mean_absolute_difference_as_percent_of_the_mean_size": 9.3, "mean_absolute_difference_in_changes_between_members_as_percent_of_their_mean_size": 34.3}, "B2GP-PLYP-D3(BJ) against ωB97M-V": {"on_each_member's_sign": {"agree": 2, "disagree": 0}, "on_each_pair's_order": {"agree": 1, "disagree": 0}, "mean_difference": -0.015, "mean_absolute_difference_as_percent_of_the_mean_size": 1.6, "mean_absolute_difference_in_changes_between_members_as_percent_of_their_mean_size": 14.3}, "CCSD(T) against ωB97M-V": {"on_each_member's_sign": {"agree": 2, "disagree": 0}, "on_each_pair's_order": {"agree": 1, "disagree": 0}, "mean_difference": -0.02, "mean_absolute_difference_as_percent_of_the_mean_size": 1.2, "mean_absolute_difference_in_changes_between_members_as_percent_of_their_mean_size": 11.4}}}]}